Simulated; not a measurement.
{"title": "A matched pair for the selective deposition of HfO₂: HfCp(NMe₂)₃, with HexSH as the inhibitor, on W(110) and on Si₃N₄", "precursor": "HfCp(NMe₂)₃ [(cyclopentadienyl)tris(dimethylamido)hafnium]", "inhibitor": "HexSH [hexanethiol]", "co-reactant": "H₂O [water]", "series": ["Selective deposition: each precursor, after HexSH [hexanethiol], on two surfaces. The first is bare W(110), and the second is amorphous Si₃N₄ with 4.3 NH₂ and 4.3 NH per nm²", "Selective deposition: HfCp(NMe₂)₃ [(cyclopentadienyl)tris(dimethylamido)hafnium], after each inhibitor, on two surfaces. The first is bare W(110), and the second is amorphous Si₃N₄ with 4.3 NH₂ and 4.3 NH per nm²"], "method": "Plane-wave PAW DFT, on periodic slabs. Learned potentials quenched any glass and proposed the poses and paths, and r²SCAN+rVV10 refined the lowest, so it gives the structures, bond lengths and charges. The other functionals' energies are single points on those structures, with hybrids only where the slab has a gap. A lower pose or path may exist, and only a few sorts of first reaction were searched. On a layer those were up to three sorts at what is left of the surface, and one attack on the inhibitor.", "known_errors": "Such calculations failed our test of whether they predict a measured selectivity. A kinetic rule, which we fixed beforehand, turned their energies into a call of growth on one surface, on the other, or with no selectivity. It was right for 22 of 50 published cases (44%), where always saying “no selectivity” is right for 25. Of the 25 selective cases it got 6 and had 3 backwards, and it called 9 of the other 25 selective. Where all the functionals agreed it was right for 19 of 38. On 24 further cases it got 11, as does that same guess. This tests the slabs, the energies and that rule together, and says nothing of any one energy's accuracy. The simpler comparisons of rates that are given here weren't tested themselves, and neither they nor the methods' agreement should be read as a forecast of whether or where a film grows. Each surface is one small, ideal patch, which is taken to stay as it is. A rate is that of the most reactive site that was found, however scarce, so a face with few such sites can seem as reactive as one with many. Steps, grain boundaries, dirt, later reactions, the precursor's decomposition in the gas and the growth of nuclei are left out, so a ratio of first steps' rates isn't a film's selectivity. This method's transition states missed our check against measurements: r²SCAN+rVV10 put 18 of 19, mostly of small molecules on silicon and metals, lower against the gas than experiments do, and was off by 0.38 eV on average (76% of their mean size, or 3.7 decades in a rate at 250 °C), and rev-vdW-DF2 by 0.30 eV (59%). A second check judged r²SCAN+rVV10's mean errors by pass marks that we fixed beforehand. Its measurements are mostly of small molecules, and its desorptions mostly of weakly bound ones, near 200 K. The 55 free-energy barriers to desorption from metals were 22% off, mostly too high, which passes, but is no better than guessing one value for all (rev-vdW-DF2 was 30% off, mostly too low, and misses). Without Au and Ag r²SCAN+rVV10's error is 32%, which would miss. The 31 on bare oxides and graphite were 18% off, which passes (rev-vdW-DF2 was 29% off, and misses). The 20 prefactors of desorption were 1.5 decades off, mostly too high, which only just passes, but is no better than guessing one value for all. The 16 free-energy barriers to a first reaction on metals were 26% off, mostly too low, which misses (rev-vdW-DF2 was 26% off, mostly too low, and misses). The 14 free-energy barriers to a layer's decomposition on metals were 51% off, mostly too high, which misses, and is no better than guessing one value for all (rev-vdW-DF2 was 50% off, and misses). The worst was four times too high, in a perfect layer that left its fragments no free site, and 3 more layers gave no value. The 10 chances that a precursor reacts at a collision were 4.2 decades off, too high in 8, which misses, and is no better than guessing one value for all (rev-vdW-DF2 was 4.0 decades off, too high in 8, and misses). About half of those references are our estimates from the dose that saturates a face, whereas the calculation is for its best site. The 12 chances that H₂ or CH₄ reacts at a collision with a metal were 1.6 decades off, too high in 12, which passes (rev-vdW-DF2 was 1.0 decades off, too high in 10, and passes). The 43 full layers' densities were 27% off, which misses. On metals the outcome was right for 42 of 43 molecules that react on heating, and 18 of 27 that leave whole, which misses. Another 5 of its slowest cases hadn't ended. No rate was checked for a precursor of Mo, Ru or Hf, on a native oxide, or for any precursor on a layer. The Si₃N₄ slab isn't in its lowest form. The values here count from the slab as it was prepared, unless they say otherwise.", "definitions": "Energies are electronic ones, in eV, with no zero-point term. A binding energy, a top and a reaction energy count from the surface and the molecule apart, and are negative where they lie lower. A reaction's top is its highest saddle, or what stands in for one, and its products may lie higher still. Its barrier is that top above the whole molecule's bound state, as it's given. No barrier was searched between that state and the gas or a path's start, so the desorption barrier is taken as the binding's size. A reaction's values are those of the site where its path was followed, and its product may lie lower at another. A table of the fastest reaction's rates takes each method's own fastest at each temperature. But on a layer each reaction's way in from the gas was followed too, and gives the top where it's the harder step. A layer's loss counts from the intact layer, with any co-reactant apart. It's that of one of the better-held molecules, so a weaker one may go sooner, and the last ones later. A method that has no value for it is given r²SCAN+rVV10's in the fates. Those and the uptakes are a freshly dosed layer's, before any co-reactant. A star marks what is bound to the surface, and ·H a molecule or ligand that has taken up a hydrogen.", "rates": {"about": "Rates are by transition-state theory, from each named method's energies on r²SCAN+rVV10's structures, with a value for each temperature. The spread is the range of the methods' logarithms. rev-vdW-DF2 and optB88-vdW are close kin, so their agreement shows little. Gases are ideal, with their translation, rigid rotation, symmetry number and spin. Calculated vibrations are r²SCAN+rVV10's harmonic ones, of the whole molecule and of the surface's light atoms that it engages. A small imaginary one counts as real, and any under 50 cm⁻¹ is raised to that. Estimated vibrations come from a rule of ours, which turns a gas's rigid motions into soft vibrations and is fitted to calculated ones, so their prefactors are only typical ones. On 919 calculated states, most of them outside that fit, it misses the free energy's thermal part by 12% on average (about 13-fold in a rate at 280 °C), and by far more with bulky ligands, so it's shifted to match a like calculated state where there is one. For a bulky precursor that is bonded or reacting on an insulator's layer, that shift instead comes from fits of ours to how tightly its structure is held, made on about 4,000 calculated states. With each face left out in turn, they miss those states' thermal part by 5% on average (about threefold in a rate at 250 °C). They're less sure in the most crowded states, and at a top that is no saddle. On a conductor's layer the same fits are used, and are less sure, since they were made on insulators. They're corrected there by half of their mean miss on the clean face, for that precursor or else for others. Every site is taken to cover 0.2 nm², to match the calculated one, to ignore its neighbours and to trap each molecule that strikes it while it's empty. Desorption follows from that by detailed balance. “At once” marks a constant over kT/h, about 10¹³ s⁻¹, where this theory fails and no spread is given. A reaction's rate is how fast an unreacted site is converted for good, if that were its only reaction. A product can fall back until its by-product leaves, or until a further step uses it up, which is assumed to take a second. Only the time that a site spends unreacted is counted, so a rate can exceed that step's. A reaction with no barrier, whose product lies below the bound molecule, is taken straight from the gas, with no wait as that molecule, so its rate is an upper limit. A layer's group that leaves as a molecule counts as lost only once it's in the gas. An H atom that splits off an arriving molecule on a metal is assumed not to return. The rate includes the wait for a molecule, so it can't exceed the collisions, and methods that all reach that limit may still differ on the barrier. Tunnelling, other conformers and a weakly bound molecule's free gliding are left out, so the spread isn't the whole error. These are single steps on an ideal face, and not rates of growth.", "celsius": [150, 250, 350], "pressures_Pa": {"precursor": 10, "inhibitor": 100, "co-reactant": 100}}, "surfaces": {"W(110)": {"is": "bare W(110)", "work_function_eV": {"r²SCAN+rVV10": 4.99}}, "Si₃N₄": {"is": "amorphous Si₃N₄ with 4.3 NH₂ and 4.3 NH per nm²", "note": "This is one patch of 1.2 nm² of one glass, whose sites differ from each other and from other patches'. Its top has tetrahedra that share an edge, which may be unusually reactive.", "slab's_band_edges_from_the_vacuum_eV": {"r²SCAN+rVV10": {"highest_filled": -4.53, "lowest_empty": -0.76}, "HSE06-D3(BJ)": {"highest_filled": -5.15, "lowest_empty": -0.75}}}}, "precursor_on_the_clean_surfaces": {"W(110)": {"cell": "1.13 nm², 64 atoms before the gas, 3×3 k-points and 510 eV", "doubts": ["Some of these results are doubtful; see the notes after them."], "whole_molecule": {"held_by": "3 bonds between its Hf and the face's W, 7 bonds between its C and the face's W and 2 bonds between its N and the face's W", "shortest_distances_Å": {"its Hf to the face's W": 2.91, "its C to the face's W": 2.22, "its N to the face's W": 2.3}, "its_most_stretched_bond": "Hf–C, by 90%", "bader_charge_of_the_bound_molecule_e": -1.34, "binding_energy_eV": {"r²SCAN+rVV10": -4.46, "rev-vdW-DF2": -3.85, "optB88-vdW": -3.6, "spread": "0.86 eV (19%)"}, "vibrations": "calculated", "desorption": {"log10_prefactor_per_second_at_250_C": 22.3, "log10_rate_constant_per_second": {"r²SCAN+rVV10": [-31.5, -21.2, -14.2], "rev-vdW-DF2": [-24.2, -15.3, -9.3], "optB88-vdW": [-21.2, -12.9, -7.2], "spread": [10.3, 8.3, 7.0]}}}, "fastest_reaction_by_r²SCAN+rVV10_at_250_C": {"equation": "HfCp(NMe₂)₃ → C₁₁H₂₂HfN₃* + H*, by C–H scission", "doubts": ["Its top is the highest structure on the lowest way through all that DFT's search calculated, and may be no true saddle.", "Some of these results are doubtful; see the notes after them."], "sort": "scission of one of its C–H bonds", "lengths_at_its_top_Å": {"C–H, parting": 1.48}, "bader_charge_of_the_gas's_atoms_at_its_end_e": -2.16, "vibrations": "calculated", "log10_prefactor_per_second_at_250_C": 12.9, "notes_on_the_results": {"doubts": ["An approximate top stands in for its transition state, so its rate is rough.", "On its path the molecule comes near its periodic image, so the values include that contact."]}}, "other_reactions": [{"equation": "HfCp(NMe₂)₃ → Hf(C₅H₅)(NMe₂)₂* + NMe₂*", "doubts": ["Some of these results are doubtful; see the notes after them."], "notes_on_the_results": {"doubts": ["On its path the molecule comes near its periodic image, so the values include that contact.", "Its reaction energy is that of a lower form of the product, to which no way was calculated."]}}, {"equation": "HfCp(NMe₂)₃ → Hf(NMe₂)₃* + C₅H₅*", "no_result": "DFT followed it, but its top, its product or its rate was unsound, so its values are left out. As calculated it wasn't clearly faster than those that are given, though it might be."}], "notes_on_the_results": {"doubts": ["The bound molecule comes within 2.2 Å of its periodic image, so its energy includes that contact.", "The bound molecule has a bond far longer than in the gas (Hf–C, by 90%), so it's only loosely called whole. Its binding, and the barriers that count from it, are those of a molecule that has already opened or partly come apart."]}}, "Si₃N₄": {"cell": "1.16 nm², 105 atoms before the gas, 1×1 k-points and 510 eV", "doubts": ["Some of these results are doubtful; see the notes after them."], "whole_molecule": {"held_by": "1 hydrogen bond between its N and the face's H", "shortest_distances_Å": {"its N to the face's H": 2.15}, "bader_charge_of_the_bound_molecule_e": 0.0, "binding_energy_eV": {"r²SCAN+rVV10": -1.09, "rev-vdW-DF2": -0.96, "optB88-vdW": -1.28, "HSE06-D3(BJ)": -1.22, "ωB97M-V": -1.21, "spread": "0.32 eV (29%)"}, "vibrations": "calculated", "desorption": {"log10_prefactor_per_second_at_250_C": 19.2, "log10_rate_constant_per_second": {"r²SCAN+rVV10": [7.5, 9.8, 11.3], "rev-vdW-DF2": [9.1, 11.1, 12.3], "optB88-vdW": [5.3, 8.0, 9.8], "HSE06-D3(BJ)": [6.1, 8.6, 10.3], "ωB97M-V": [6.1, 8.6, 10.3], "spread": [3.8, 3.1, 2.5]}}}, "fastest_reaction_by_r²SCAN+rVV10_at_250_C": {"equation": "N–H* + HfCp(NMe₂)₃ → N–Hf(C₅H₅)(NMe₂)₂* + HNMe₂", "sort": "exchange of its NMe₂ with the face's N–H", "lengths_at_its_top_Å": {"N–H, parting": 1.25, "H–N, forming": 1.35, "Hf–N, forming": 2.56}, "reaction_energy_with_the_by_product_in_the_gas_eV": {"r²SCAN+rVV10": -0.83, "rev-vdW-DF2": -0.72, "optB88-vdW": -0.96, "HSE06-D3(BJ)": -1.06, "ωB97M-V": -1.0, "spread": "0.34 eV (41%)"}, "desorption_barrier_of_the_by_product_eV": {"r²SCAN+rVV10": 0.34, "rev-vdW-DF2": 0.2, "optB88-vdW": 0.33, "HSE06-D3(BJ)": 0.26, "ωB97M-V": 0.4, "spread": "0.20 eV (59%)"}, "vibrations": "calculated", "log10_prefactor_per_second_at_250_C": 11.1}, "other_reactions": [{"equation": "N–H* + HfCp(NMe₂)₃ → N–Hf(NMe₂)₃* + CpH", "doubts": ["Some of these results are doubtful; see the notes after them."], "r²SCAN+rVV10": {"reaction_energy_with_the_by_product_in_the_gas_eV": -0.12}, "notes_on_the_results": {"doubts": ["On its path the molecule comes near its periodic image, so the values include that contact."]}}, {"equation": "HfCp(NMe₂)₃ → HfC₁₁H₂₃N₃*, with new covalent bonds", "no_result": "DFT followed it, but its top, its product or its rate was unsound, so its values are left out. As calculated it wasn't clearly faster than those that are given, though it might be."}], "notes_on_the_results": {"doubts": ["The search for poses also met a reacted state at about -1.5 eV in r²SCAN+rVV10, below the bound molecule and every product on the surface that is given. No path to it is given, so the molecule may be held more firmly than these values and rates suggest."]}}}, "inhibitor_on_the_clean_surfaces": {"W(110)": {"cell": "1.13 nm², 64 atoms before the gas, 3×3 k-points and 510 eV", "whole_molecule": {"held_by": "2 bonds between its S and the face's W", "shortest_distances_Å": {"its S to the face's W": 2.42}, "bader_charge_of_the_bound_molecule_e": -0.26, "binding_energy_eV": {"r²SCAN+rVV10": -2.35, "rev-vdW-DF2": -2.02, "optB88-vdW": -2.01, "spread": "0.34 eV (14%)"}, "vibrations": "calculated", "desorption": {"log10_prefactor_per_second_at_250_C": 19.0, "log10_rate_constant_per_second": {"r²SCAN+rVV10": [-8.3, -3.1, 0.4], "rev-vdW-DF2": [-4.4, 0.1, 3.1], "optB88-vdW": [-4.3, 0.2, 3.2], "spread": [4.0, 3.3, 2.8]}}}, "fastest_reaction_by_r²SCAN+rVV10_at_250_C": {"equation": "HexSH → C₆H₁₃S* + H*, by S–H scission", "doubts": ["Some of these results are doubtful; see the notes after them."], "sort": "scission of its S–H bond", "bader_charge_of_the_gas's_atoms_at_its_end_e": -1.13, "vibrations": "calculated", "notes_on_the_results": {"doubts": ["No barrier was found on the path to its product, so its rate is an upper limit."]}}, "other_reactions": [{"equation": "HexSH → C₆H₁₃S* + H*, by C–H scission", "doubts": ["Some of these results are doubtful; see the notes after them."], "notes_on_the_results": {"doubts": ["Its reaction energy is that of a lower form of the product, to which no way was calculated."]}}]}, "Si₃N₄": {"cell": "1.16 nm², 105 atoms before the gas, 1×1 k-points and 510 eV", "whole_molecule": {"held_by": "1 hydrogen bond between its H and the face's N and 1 hydrogen bond between its S and the face's H", "shortest_distances_Å": {"its H to the face's N": 2.12, "its S to the face's H": 2.48}, "bader_charge_of_the_bound_molecule_e": -0.03, "binding_energy_eV": {"r²SCAN+rVV10": -0.86, "rev-vdW-DF2": -0.8, "optB88-vdW": -1.03, "HSE06-D3(BJ)": -1.02, "ωB97M-V": -0.9, "spread": "0.23 eV (27%)"}, "vibrations": "calculated", "desorption": {"log10_prefactor_per_second_at_250_C": 17.9, "log10_rate_constant_per_second": {"r²SCAN+rVV10": [8.8, 10.5, 11.7], "rev-vdW-DF2": [9.4, 11.1, 12.1], "optB88-vdW": [6.8, 8.9, 10.3], "HSE06-D3(BJ)": [6.9, 9.0, 10.4], "ωB97M-V": [8.2, 10.1, 11.3], "spread": [2.6, 2.2, 1.8]}}}, "fastest_reaction_by_r²SCAN+rVV10_at_250_C": {"equation": "NH₂* + HexSH → C₆H₁₃S* + NH₃", "sort": "condensation of its S–H with the face's N–H group", "lengths_at_its_top_Å": {"S–H, parting": 2.35, "H–N, forming": 1.02, "Si–S, forming": 2.83}, "reaction_energy_with_the_by_product_in_the_gas_eV": {"r²SCAN+rVV10": -0.37, "rev-vdW-DF2": -0.38, "optB88-vdW": -0.53, "HSE06-D3(BJ)": -0.55, "ωB97M-V": -0.42, "spread": "0.18 eV (49%)"}, "desorption_barrier_of_the_by_product_eV": {"r²SCAN+rVV10": 0.55, "rev-vdW-DF2": 0.52, "optB88-vdW": 0.58, "HSE06-D3(BJ)": 0.56, "ωB97M-V": 0.54, "spread": "0.06 eV (11%)"}, "vibrations": "calculated", "log10_prefactor_per_second_at_250_C": 11.5}, "other_reactions": [{"equation": "HexSH → C₆H₁₃S* + H*, by S–H scission, opening one of the face's Si–N bonds", "notes_on_the_results": {"doubts": ["At 250 °C its product mostly falls back."]}}]}}, "inhibitor_layers": {"W(110)": {"form": "a layer of C₆H₁₃S from HexSH, held by S–W bonds (HexSH → C₆H₁₃S* + ½ H₂)", "molecules_in_the_cell": 9, "molecules_per_nm2": 6.1, "height_Å": 10.6, "bonds_to_the_face": {"S–W": {"for_each_molecule": 2.9, "mean_Å": 2.48}}, "share_of_the_face_hidden_from_above": 0.99, "widest_opening_from_above_Å": 0.3, "widest_opening_with_one_missing_Å": 3.1, "energy_of_adding_the_first_eV": {"r²SCAN+rVV10": -3.06, "rev-vdW-DF2": -2.76, "optB88-vdW": -2.78, "spread": "0.30 eV (10%)"}, "loss_by_heat": {"equation": "C₆H₁₃S* → C₆H₁₃* + S*", "doubts": ["Some of these results are doubtful; see the notes after them."], "vibrations": "calculated and estimated", "notes_on_the_results": {"doubts": ["By r²SCAN+rVV10 at 250 °C its product mostly falls back, so its rate of crossing is an upper limit on its decomposing by this path.", "In C₆H₁₃S* → C₆H₁₃* + S* nothing was followed to the gas. Its products lie where the path ended, which may be far above their lowest places. So the molecule may decompose nearly as fast as it crosses that top.", "The layer is crowded, in that its weakest molecule gains 0.6 eV less than a lone one in r²SCAN+rVV10. Any one molecule's loss can relieve that, so a fast loss may only thin the layer."]}}, "loss_by_H₂O": {"equation": "C₆H₁₃S* + H₂O → HexSH + OH*", "doubts": ["Where a top has no imaginary vibration, its softest one is taken as the reaction's.", "Some of these results are doubtful; see the notes after them."], "note": "In r²SCAN+rVV10 its top is crossed far faster than this, and the rate is set by the escape of what leaves.", "reaction_energy_with_the_by_product_in_the_gas_eV": {"rev-vdW-DF2": 2.12, "optB88-vdW": 2.35}, "vibrations": "calculated", "notes_on_the_results": {"doubts": ["A stretch of its way has no located saddle, and a higher one may lie there.", "Its top has no imaginary vibration among the atoms that were moved, so it's very flat, or needs more of the face to move.", "Its saddle is very loose, or another motion's.", "This is of H₂O's binding. The face has rearranged under the bound molecule, in that 1 of its W–S bonds parted. The binding includes that, and no barrier to it was searched for.", "The layer is crowded, in that its weakest molecule gains 0.6 eV less than a lone one in r²SCAN+rVV10. Any one molecule's loss can relieve that, so a fast loss may only thin the layer."]}}}, "Si₃N₄": {"form": "a layer of C₆H₁₃S and H from HexSH, held by S–Si bonds, in which each molecule has opened one of the face's own bonds (HexSH → C₆H₁₃S* + H*)", "doubts": ["Some of these results are doubtful; see the notes after them."], "molecules_in_the_cell": 3, "molecules_per_nm2": 2.6, "height_Å": 6.6, "bonds_to_the_face": {"S–Si": {"for_each_molecule": 1.0, "mean_Å": 2.17}}, "share_of_the_face_hidden_from_above": 0.83, "widest_opening_from_above_Å": 3.3, "widest_opening_with_one_missing_Å": 3.1, "face's_protons_left_in_the_cell": {"N–H": 18}, "energy_of_adding_the_first_eV": {"r²SCAN+rVV10": -1.61, "rev-vdW-DF2": -1.46, "optB88-vdW": -1.68, "HSE06-D3(BJ)": -1.76, "ωB97M-V": -1.62, "spread": "0.30 eV (19%)"}, "notes_on_the_results": {"doubts": ["By r²SCAN+rVV10 this form wouldn't be taken up in 100 s at 100 Pa and then stay for a second, between 100 and 300 °C, so the layer may not form.", "Its first molecule's energy is -1.61 eV in r²SCAN+rVV10, where the separate calculation of its reactions on the clean face gave -0.88, at another site or in another pose or cell."]}}}, "precursor_on_a_full_layer": {"W(110)": {"note": "These take the layer as given, though r²SCAN+rVV10 doesn't show it to stay at 150 or 250 or 350 °C.", "cell": "1.48 nm², with 264 atoms in the slab and its layer, 2×2 k-points and a cutoff of 510 eV", "not_searched": ["The clean face's reaction HfCp(NMe₂)₃ → Hf(NMe₂)₃* + C₅H₅* wasn't searched here."], "whole_molecule": {"held_by": "no bond or hydrogen bond, going by distances", "shortest_distances_Å": {"its Hf to an inhibitor's H": 3.31}, "height_of_its_Hf_above_the_undisturbed_layer's_highest_heavy_atom_Å": 4.1, "bader_charge_of_the_bound_molecule_e": 0.01, "binding_energy_eV": {"r²SCAN+rVV10": -0.59, "rev-vdW-DF2": -0.5, "optB88-vdW": -0.77, "spread": "0.27 eV (46%)"}, "vibrations": "estimated", "desorption": {"log10_rate_constant_per_second": {"r²SCAN+rVV10": ["at once", "at once", "at once"], "rev-vdW-DF2": ["at once", "at once", "at once"], "optB88-vdW": [11.3, 12.8, "at once"]}}}}, "Si₃N₄": "It wasn't calculated, since this layer isn't shown to stay at any of these temperatures, by any of the methods."}, "precursor_on_a_layer_with_one_molecule_missing": {"W(110)": {"note": "These take the layer as given, though r²SCAN+rVV10 doesn't show it to stay at 150 or 250 or 350 °C.", "cell": "1.48 nm², with 244 atoms in the slab and its layer, 2×2 k-points and a cutoff of 510 eV", "not_searched": ["The clean face's reaction HfCp(NMe₂)₃ → Hf(NMe₂)₃* + C₅H₅* wasn't searched here."], "whole_molecule": {"held_by": "no bond or hydrogen bond, going by distances", "shortest_distances_Å": {"its H to an inhibitor's H": 2.07}, "height_of_its_Hf_above_the_undisturbed_layer's_highest_heavy_atom_Å": 2.5, "bader_charge_of_the_bound_molecule_e": 0.01, "binding_energy_eV": {"r²SCAN+rVV10": -0.77, "rev-vdW-DF2": -0.68, "optB88-vdW": -1.04, "spread": "0.36 eV (47%)"}, "vibrations": "estimated", "desorption": {"log10_prefactor_per_second_at_250_C": 19.1, "log10_rate_constant_per_second": {"r²SCAN+rVV10": [11.2, 12.7, "at once"], "rev-vdW-DF2": [12.3, "at once", "at once"], "optB88-vdW": [8.1, 10.2, 11.6], "spread": [4.2, null, null]}}}, "notes_on_the_results": {"doubts": ["The search met a form of the layer that lies 0.29 eV below the one that it was given, and its energies count from that."]}}, "Si₃N₄": "It wasn't calculated, since this layer isn't shown to stay at any of these temperatures, by any of the methods."}, "comparison": {"about": "These are calculated steps on ideal slabs, and no forecast of whether or where a film grows, even where the methods agree. A rule that we built on such steps called 22 of 50 published cases of selective deposition rightly (44%), where always saying “no selectivity” gets 25. What follows comes from the same states as the rates above. The precursor's uptake is how often an empty site gains it for at least a second. Where the bound molecule stays that long, every collision is assumed to count, less any that a calculated saddle before that state turns back. Otherwise it's the collisions times the chance of its likeliest reaction that leaves its central atom there. It has a range where a product can fall back or carry that atom off, or where the whole molecule, if it ignored its neighbours, would fill most sites but leaves within a second, as the further step that uses that state up takes a second or no time. Where r²SCAN+rVV10 has a by-product leave within that second, its calculated exit is the further step, and gives no range. By our own criterion the inhibitor stays where a lone molecule takes the layer's form within 100 s at 100 Pa, and then can't return to the gas within a second. A form that loses an H to a metal, or an acidic one to a bare metallic nitride's N or a metal's adsorbed O (whose hop to the metal is assumed), stays instead unless it's over 0.2 eV uphill in free energy, with that H adsorbed or gone as H₂ at 0.1 Pa, and always where we lack the H's energy. The layer is then taken to be complete, unless heat removes one of its molecules, or takes one over the top of a scission on a metal (other than a β hydrogen's), within a second, which may only thin it, and the precursor then has no rate. Nor has it where a form that wouldn't last crosses such a top, or loses one of two fragments other than H, sooner than it returns to the gas. Otherwise, where no form stays the surface is taken to be clean, though a few molecules may still break there, and where only another form does, whose layer wasn't calculated, the precursor has no rate. A layer is full by our own cut-off on what a further molecule gains, and a missing molecule's site is as it was before the inhibitor came. Further bonds, cross-links and reactions of a molecule's leftover ligands are left out, and only a few sorts of loss were searched. A form that has given off a by-product is assumed not to return, though on a hydroxylated oxide it might, by taking a neighbouring OH's proton.", "the_inhibitor's_fate": {"W(110)": {"r²SCAN+rVV10": ["thins or decomposes", "thins or decomposes", "thins or decomposes"], "rev-vdW-DF2": ["thins or decomposes", "thins or decomposes", "thins or decomposes"], "optB88-vdW": ["thins or decomposes", "thins or decomposes", "thins or decomposes"]}, "Si₃N₄": {"r²SCAN+rVV10": ["has no known fate (its layer's energies and a lone molecule's disagree)", "has no known fate (its layer's energies and a lone molecule's disagree)", "doesn't stay"], "rev-vdW-DF2": ["has no known fate (its layer's energies and a lone molecule's disagree)", "has no known fate (its layer's energies and a lone molecule's disagree)", "doesn't stay"], "optB88-vdW": ["has no known fate (its layer's energies and a lone molecule's disagree)", "has no known fate (its layer's energies and a lone molecule's disagree)", "stays in another form"], "HSE06-D3(BJ)": ["has no known fate (its layer's energies and a lone molecule's disagree)", "has no known fate (its layer's energies and a lone molecule's disagree)", "doesn't stay"], "ωB97M-V": ["doesn't stay by the paths that were found", "doesn't stay by the paths that were found", "doesn't stay"]}}, "log10_of_the_precursor's_uptake_on_W(110)_over_that_on_Si₃N₄": {"without the inhibitor": {"r²SCAN+rVV10": [2.6, 3.7, 4.4], "rev-vdW-DF2": [4.7, 5.4, 5.8], "optB88-vdW": [1.1, 2.4, 3.3], "spread": [3.6, 3.0, 2.5]}}, "at_250_C": {"without the inhibitor": "By r²SCAN+rVV10, on W(110) the precursor binds by 4.5 eV and stays, and is assumed to be taken up at every collision, which is an upper limit, as any barrier on its way in is left out. On W(110) its bound state already has a bond far longer than in the gas, and so is partly reacted. On Si₃N₄ the precursor is taken up by reacting (N–H* + HfCp(NMe₂)₃ → N–Hf(C₅H₅)(NMe₂)₂* + HNMe₂), at about 10^0 s⁻¹. On Si₃N₄ a reaction whose path wasn't found could be faster. Its calculated uptake is at least tenfold faster on W(110) by all 3 methods. It's over 1 s⁻¹ on both by r²SCAN+rVV10 and optB88-vdW."}}, "run_times": {"about": "Measured hours of all the calculations that this pair draws on, most of which other records share. A card is a GPU.", "programs": ["dft", "dft", "PET-MAD-S 1.6.0", "dft-python", "simple-dftd3 1.7"], "r²SCAN+rVV10": {"core_hours": 1940.23, "card_hours": 0.26}, "rev-vdW-DF2": {"core_hours": 245.56}, "optB88-vdW": {"core_hours": 258.53}, "HSE06-D3(BJ)": {"core_hours": 2.67, "card_hours": 0.12}, "ωB97M-V": {"core_hours": 5.25, "card_hours": 0.2}, "searches, and other runs": {"core_hours": 864.45, "card_hours": 0.25}}}